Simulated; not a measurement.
{"formula": "SrLa2Ta2N6", "space_group": "I4/mmm", "property": "Seebeck coefficient against doping and temperature", "of": {"carriers": "holes"}, "method": {"name": "Boltzmann equation at a constant relaxation time, on r²SCAN's bands with spin–orbit coupling", "program": "The DFT code and BoltzTraP2 26.3.1", "known_error": "In our tests on 18 doped crystals with gaps under 1 eV in r²SCAN, it missed 76 measured coefficients by 24 μV/K in the median, and nine in ten by under 100. Our checks add no k-points between the lines that a note describes, so a value can occasionally be off by several times what they show, above all where many bands cross near an edge, as in a supercell."}, "notes": ["The undoped values hang on the gap, and the coefficient above all on the assumption that electrons and holes have the same relaxation time. At 300 K they hold only for a perfect crystal, since a real one's defects can outnumber so few carriers.", "Each mass is that of one parabolic band with as many holes and the same conductivity or Seebeck coefficient. Those are of the holes alone, and count the undoped crystal's own among them.", "While one sign of carrier conducts, the coefficient depends on how the relaxation time changes with energy, and not on its length. The second set of values has scattering in proportion to the density of states, which in doped crystals missed measurements by more, nearly always falling short, and sometimes had the wrong sign.", "The highest power factor is sought among the dopings of 10¹⁷ to 10²¹ per cm³ that give the coefficient the carriers' own sign, and leave the Fermi level within 0.5 eV of the gap.", "Doping only moves the Fermi level in the static crystal's bands, which is crude at 10²¹ per cm³. Phonon drag and polarons are left out, and whether the crystal can be so doped or so heated isn't calculated."], "caution": "Some of these results are doubtful; see the notes after them.", "structure": {"cell": {"a": 4.079, "c": 20.369}, "sites": [["Sr", "2a", 0, 0, 0], ["La", "4e", 0, 0, 0.1794], ["Ta", "4e", 0, 0, 0.3957], ["N", "4e", 0, 0, 0.3021], ["N", "8g", 0, 0.5, 0.0895]], "relaxed_in": "r²SCAN", "starting_structure": "a calculated one, made by putting other elements into a structure from the Materials Project or the Crystallography Open Database and relaxing it with the learned potential PET-OMat"}, "values": {"net_doping_per_cm3": [1e+18, 1e+19, 1e+20, 1e+21], "seebeck_coefficient_microvolt_per_K": {"300 K": [524, 331, 140, 39], "600 K": [-111, 247, 220, 73], "900 K": [-113, -45, 220, 102]}, "seebeck_coefficient_with_scattering_by_density_of_states_microvolt_per_K": {"300 K": [504, 318, 117, 33], "600 K": [-155, 168, 173, 56], "900 K": [-120, -71, 165, 77]}, "seebeck_coefficient_by_axis_microvolt_per_K": {"a": {"300 K": [524, 331, 140, 39], "600 K": [-110, 248, 220, 73], "900 K": [-111, -44, 221, 102]}, "c": {"300 K": [null, null, null, null], "600 K": [-597, -614, null, null], "900 K": [-467, -480, -345, 196]}}, "conductivity_over_relaxation_time_1e18_per_ohm_m_s": {"300 K": [0.032, 0.32, 3.2, 26], "600 K": [0.3, 0.39, 3.0, 25], "900 K": [1.6, 1.5, 3.1, 25]}, "conductivity_over_relaxation_time_by_axis_1e18_per_ohm_m_s": {"a": {"300 K": [0.048, 0.48, 4.7, 39], "600 K": [0.44, 0.59, 4.4, 38], "900 K": [2.4, 2.3, 4.6, 37]}, "c": {"300 K": [1.6e-06, null, null, null], "600 K": [0.0025, 0.00091, null, null], "900 K": [0.022, 0.018, 0.0053, 0.028]}}, "undoped_seebeck_coefficient_microvolt_per_K": {"300 K": -343, "600 K": -167, "900 K": -120}, "undoped_seebeck_coefficient_with_scattering_by_density_of_states_microvolt_per_K": {"300 K": -502, "600 K": -193, "900 K": -125}, "undoped_seebeck_coefficient_by_axis_microvolt_per_K": {"a": {"300 K": -342, "600 K": -166, "900 K": -118}, "c": {"300 K": -792, "600 K": -587, "900 K": -466}}, "undoped_conductivity_over_relaxation_time_1e18_per_ohm_m_s": {"300 K": 0.0041, "600 K": 0.31, "900 K": 1.6}, "undoped_conductivity_over_relaxation_time_by_axis_1e18_per_ohm_m_s": {"a": {"300 K": 0.0062, "600 K": 0.46, "900 K": 2.4}, "c": {"300 K": 2.2e-05, "600 K": 0.0029, "900 K": 0.023}}, "undoped_carriers_of_each_sign_per_cm3": {"300 K": 3.4e+16, "600 K": 3.4e+18, "900 K": 2e+19}, "fermi_level_below_the_valence_band_top_eV": {"300 K": [-0.11, -0.04, 0.04, 0.24], "600 K": [-0.18, -0.13, 0.0, 0.24], "900 K": [-0.19, -0.17, -0.05, 0.23]}, "conductivity_mass_in_electron_masses": {"300 K": [0.88, 0.88, 0.89, 1.1], "600 K": [0.93, 0.94, 0.95, 1.1], "900 K": [1.0, 1.0, 1.0, 1.1]}, "seebeck_mass_in_electron_masses": {"300 K": [1.3, 1.3, 1.2, 1.3], "600 K": [1.3, 1.3, 1.3, 1.3], "900 K": [1.3, 1.3, 1.3, 1.2]}, "highest_power_factor_over_relaxation_time_1e10_W_per_m_K2_s": {"300 K": 6.3, "600 K": 18, "900 K": 28}, "doping_at_that_power_factor_per_cm3": {"300 K": 8e+19, "600 K": 4e+20, "900 K": 5e+20}, "seebeck_coefficient_at_that_power_factor_microvolt_per_K": {"300 K": 158, "600 K": 130, "900 K": 144}, "gap_of_these_bands_eV": 0.36}, "ground_state": {"method": "r²SCAN", "program": "dft", "energy_above_hull_meV_per_atom": 0, "magnetic_order": "none"}, "notes_on_the_results": {"notes": ["The undoped crystal's own electrons and holes change the coefficient by 10 μV/K or more up to 10¹⁹ per cm³ at 600 K and up to 10²⁰ at 900 K, and the second set's often at heavier doping and lower temperature too. Those values, of which some even have their sign reversed, hang on the gap, and on giving electrons and holes the same relaxation time. r²SCAN usually makes a gap too narrow. HSE06 gives these bands a gap of 0.84 eV.", "The bands have a gap of 0.36 eV, against a gap of 0.35 eV without spin–orbit coupling. r²SCAN puts empty f bands too low and filled ones too high, so these results would be unreliable if the narrow f bands of La lay near a band edge, which this calculation doesn't tell.", "Within 0.3 eV of their top, the valence bands have maxima at the zone-boundary point k = (0.5, 0.5, 0) (one valley) and at the zone-boundary point k = (0.5, 0.5, 0.5) (one valley, 0.13 eV lower). Here k is in the reciprocal axes of the conventional cell. Valleys with a barrier of under 15 meV between them count as one. Where two bands cross, the interpolation can make the crossing look like a valley.", "The sums count the calculated bands' states within 1.2 eV of the band edges, with BoltzTraP2's limit on the Fermi function's argument (fd._FD_XMAX) set to 60. For the second set, our script finds the mean squared velocity at each energy in bins of 0.005 meV, on up to eight randomly shifted k-meshes.", "BoltzTraP2 interpolated the bands from 216 k-points that symmetry leaves distinct, and misses further points near the edges by about 1 meV. The crystal's lattice planes lie up to 10.2 Å apart, so each k-point near a band edge was put on a line of 12 across the zone, at right angles to those planes. As a check, the sums were repeated with lines of half as many, and with a Fourier series that is smoother from one line to the next, each time with other random shifts. That changes the given tables of Seebeck coefficients and conductivities by 5% or less, with a coefficient's size taken as at least 86 μV/K and at most 500. Any that it changes by over 5%, or doesn't give, is null, as is an axis's coefficient wherever its conductivity is. So is any mass or power factor that rests on one, or itself changes by over 10%, or whose best doping isn't settled.", "The values without an axis are for grains of all orientations side by side. It can conduct under 5% as well along c as it does at best, so the coefficient there is of little use, and a few carriers of the other sign can set it.", "The remaining notes are on the crystal's structure and ground state.", "In r²SCAN, a gap as narrow as this crystal's is often half the real one, or less."]}, "run_times": {"this_property": ["r²SCAN+SOC single point with band energies, 4 runs (11 atoms, 100 k-points): from 9 s (bands at 22 k-points) to 15 s (bands at 54 k-points) on 16 vCPUs (AMD EPYC), summing to 47 s.", "r²SCAN+SOC single point with band energies (11 atoms, 100 k-points, bands at 84 k-points): 70 s on 4 vCPUs (Intel Xeon).", "BoltzTraP2, band interpolation and Boltzmann transport, 3 runs (11 atoms, 7 bands): from 12 s to 19 s (both of those: 216 irreducible k-points) on 4 vCPUs (AMD EPYC), summing to 47 s.", "BoltzTraP2, band interpolation and search for valleys (11 atoms, 7 bands, 138 irreducible k-points): 7 s on 4 vCPUs (Intel Xeon).", "Together these used 21 vCPU-minutes."]}}